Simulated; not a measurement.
{"title": "H* + H* → H₂(g), at neighbouring atoms of two dimers in one row (Ge–H and Sn–H) on Ge(001)-2×1", "sort": "recombinative desorption", "process": "epitaxy on Ge from the vapour, or its doping, pretreatment or contamination", "equation": "H* + H* → H₂(g)", "surface": "Ge(001)-2×1: rows of dimers, eight to a cell. It is clean but for the reacting site. The site is neighbouring atoms of two dimers in one row (Ge and Sn), which each bear H. In the equation, * marks a group on the surface.", "series": [{"series": "recombinative desorption, as the site's atoms change (reaction: H* + H* → H₂(g); crystal: Ge; face: (001)-2×1; cover of the other sites: none; site: neighbouring atoms of two dimers in one row)", "what_changes": "the site's atoms", "here": "at neighbouring atoms of two dimers in one row (Ge–H and Sn–H)"}, {"series": "recombinative desorption, as the site changes (reaction: H* + H* → H₂(g); crystal: Ge; face: (001)-2×1; cover of the other sites: none; site's atoms: Ge and Sn)", "what_changes": "the site", "here": "at neighbouring atoms of two dimers in one row (Ge–H and Sn–H)"}, {"series": "recombinative desorption, as the reaction changes (crystal: Ge; face: (001)-2×1; cover of the other sites: none; site: neighbouring atoms of two dimers in one row; site's atoms: Ge and Sn)", "what_changes": "the reaction", "here": "H* + H* → H₂(g), at neighbouring atoms of two dimers in one row (Ge–H and Sn–H)"}, {"series": "recombinative desorption, as the cover of the other sites changes (reaction: H* + H* → H₂(g); crystal: Ge; face: (001)-2×1; at neighbouring atoms of two dimers in one row (Ge–H and Sn–H))", "what_changes": "the cover of the other sites", "here": "none"}], "method": {"slab": "The slab has 7 atomic layers, and was built at the bulk's r²SCAN+rVV10 lattice constants. Its lowest two layers are held, as is the underside's ending of H. The top's reconstruction and cover were chosen, and weren't tested against others. For this record DFT relaxed all but the 64 held atoms of the slab's 146 (SnGe₁₁₁H₃₄), in a periodic cell of 16.00 by 16.00 Å at 90° (2.56 nm²) that is 25 Å high.", "dft": "Plane-wave PAW DFT in our DFT code, with a cutoff of 510 eV (around which the plane waves fade out), the single k-point (0.25, 0.25), Gaussian smearing of 0.02 eV and a dipole correction. Each gas is one molecule in a box, at the same cutoff. Structures were converged on r²SCAN+rVV10's own forces, to 0.03 eV/Å unless a doubt says otherwise, by our optimiser, in which a learned potential only chooses the next point. Each energy is then a single point with a search for lower electronic states, magnetic ones included. The values in HSE06-D3(BJ), rev-vdW-DF2 and RPBE are such single points on r²SCAN+rVV10's structures, and not those methods' own minima or saddles. RPBE has no dispersion term, so can put a state that dispersion binds, as it does a large adsorbed molecule, far too high.", "search": "Paths were searched with the potential PET-MAD (PET-MAD-S 1.6, learned from r²SCAN without spin), with D3(BJ) added. From 1 choice of reacting atoms it relaxed 96 poses with the bonds half made, tried to climb from 2 of them to saddles, and drove the bonds from 10 other starts, and found 12 paths, repeats included. 2 of the lowest paths were then tried in DFT. The record gives one that runs downhill from the gas if there is one, and otherwise the lowest, preferring those without side reactions. Each saddle has a negative curvature in DFT, and was followed down on both sides. A lower path, or another reaction altogether, may exist.", "zero_point_terms": "They are harmonic, from the vibrations of 9 atoms at and around the reacting bonds, with all the others held. Each is for r²SCAN+rVV10's own states, and needn't suit a method whose value is between others."}, "known_errors": ["This sort of step missed our check against measurements. Against 6 measured barriers to the desorption of H₂ from Si, Ge and diamond, and of HCl and HBr from Ge, with zero-point terms added and the lowest of our mechanisms for each, r²SCAN+rVV10 was off by 0.33 eV on average (15% of their mean size), and too high in 4. On the same structures the error was 0.34 eV (15%) in HSE06-D3(BJ), 0.43 eV (19%) in rev-vdW-DF2, 0.49 eV (21%) in RPBE. Of 8 differences over 0.3 eV between those cases, r²SCAN+rVV10 had the right sign in 8, and was off by 0.63 eV (39%) on average. Most of the references rest on desorption peaks with an assumed prefactor, and are uncertain by about 15%. The largest misses, on diamond, are each for one mechanism. ", "In 94 random steps of this kind, a second search with two to four times the tries found a path more than 0.1 eV lower, or one with no barrier, in 6, where barriers averaged 1.0 eV. Six slower ones hadn't ended, and neither search can find a mechanism that wasn't among its routes.", "On our structures, mostly of non-metals, VASP's single points repeated 133 of r²SCAN+rVV10's barriers to 0.008 eV on average (1% of their mean size), and 159 reaction energies to 0.012 eV (1%). A finer k-mesh moved such values by under 0.01 eV on average (under 1%), and by 0.17 eV at most.", "Energies are electronic ones, extrapolated to no smearing, with no zero-point, thermal or entropy terms and no spin–orbit coupling. They hold for this slab and coverage, and the slab's size wasn't varied for this case."], "reacting_bonds": {"site_and_mechanism": "the two groups join and leave", "bonds_to_form": ["H145–H146"], "bonds_to_break": ["Ge11–H145", "Sn15–H146"]}, "outcome": "One saddle was found on the path.", "values": [{"quantity": "barrier", "definition": "The energy of the saddle less that of the surface before the step.", "eV": {"r²SCAN+rVV10": 1.23, "HSE06-D3(BJ)": 1.33, "rev-vdW-DF2": 1.02, "RPBE": 1.06}, "agreement": "The slab's 3 methods with dispersion span 0.31 eV, or 25% of r²SCAN+rVV10's value.", "zero_point_term_to_add_eV": {"r²SCAN+rVV10": -0.09}}, {"quantity": "reverse barrier", "definition": "The energy of the saddle less that of the path's end.", "eV": {"r²SCAN+rVV10": 0.58, "HSE06-D3(BJ)": 0.73, "rev-vdW-DF2": 0.7, "RPBE": 0.81}, "agreement": "The slab's 3 methods with dispersion span 0.15 eV, or 26% of r²SCAN+rVV10's value.", "zero_point_term_to_add_eV": {"r²SCAN+rVV10": -0.04}}, {"quantity": "reaction energy", "definition": "The energy of the products apart less that of the surface before the step. It's negative where the step releases energy. The surface after is the lowest of 3 relaxed forms.", "eV": {"r²SCAN+rVV10": 0.65, "HSE06-D3(BJ)": 0.61, "rev-vdW-DF2": 0.29, "RPBE": 0.14}, "agreement": "The slab's 3 methods with dispersion agree on the sign, and span 0.36 eV, or 55% of r²SCAN+rVV10's value. RPBE, without dispersion, has the same sign as r²SCAN+rVV10.", "zero_point_term_to_add_eV": {"r²SCAN+rVV10": -0.1}}, {"quantity": "reaction energy before anything leaves", "definition": "The energy of the path's end less that of the surface before the step.", "eV": {"r²SCAN+rVV10": 0.65, "HSE06-D3(BJ)": 0.6, "rev-vdW-DF2": 0.32, "RPBE": 0.24}, "agreement": "The slab's 3 methods with dispersion agree on the sign, and span 0.33 eV, or 51% of r²SCAN+rVV10's value. RPBE, without dispersion, has the same sign as r²SCAN+rVV10.", "zero_point_term_to_add_eV": {"r²SCAN+rVV10": -0.05}}, {"quantity": "desorption energy of what leaves", "definition": "The energy of the products apart less that of the path's end. It includes the surface's relaxation afterwards, and no barrier to it was searched for.", "eV": {"r²SCAN+rVV10": 0.0, "HSE06-D3(BJ)": 0.01, "rev-vdW-DF2": -0.03, "RPBE": -0.1}, "agreement": "The slab's 3 methods with dispersion lie on both sides of zero, and span 0.04 eV.", "zero_point_term_to_add_eV": {"r²SCAN+rVV10": -0.05}}], "rate_constants": {"about": "log₁₀ of rates in s⁻¹ over one saddle at one site, by harmonic transition-state theory. Each takes its method's energies, and r²SCAN+rVV10's quantum vibrations of the atoms that the zero-point terms cover, with those under 50 cm⁻¹ raised to that. The spread is that of the methods with dispersion. It isn't the whole error, since tunnelling, other paths, anharmonic motion and the other atoms' entropy are left out. None is given where a barrier is too low for the theory, or from a molecule that the method binds by under 3kT. They haven't been checked against measurements, and aren't rates of growth or etching.", "tables": [{"of": "From the surface before the step over the saddle.", "rates": [{"celsius": 300, "log10_per_second": {"r²SCAN+rVV10": 2.9, "HSE06-D3(BJ)": 2.1, "rev-vdW-DF2": 4.9, "RPBE": 4.5}, "spread_in_decades": 2.8}, {"celsius": 400, "log10_per_second": {"r²SCAN+rVV10": 4.5, "HSE06-D3(BJ)": 3.7, "rev-vdW-DF2": 6.1, "RPBE": 5.8}, "spread_in_decades": 2.4}, {"celsius": 500, "log10_per_second": {"r²SCAN+rVV10": 5.6, "HSE06-D3(BJ)": 5.0, "rev-vdW-DF2": 7.0, "RPBE": 6.8}, "spread_in_decades": 2.0}]}]}, "states": {"about": "All of these are r²SCAN+rVV10's, unless a key names another method. An atom's number is its place in the cell, and a bonded neighbour is any atom within about 1.3 times the sum of the covalent radii, which at a saddle can be a mere contact. Energies count from the surface before the step, with any arriving gas far away. An imaginary wavenumber is from DFT's curvature along a direction that the optimiser's model gave, so its size is a lower limit. Stiff vibrations are the harmonic ones above 1300 cm⁻¹, of the atoms around the reacting bonds alone. Bader's charges are left out where their basins were doubtful, and on a slab with covalent bonds between like atoms, where their signs can mislead. Löwdin's are on another scale, and are too positive by the electrons that their orbitals miss, as their mean shows. A slab's gap and edges are those of the whole thin slab at its k-points, surface states and underside included, so they aren't the material's own. Those points omit Γ, so they can overstate even the slab's gap, and serve only to compare states. Where a molecule has no bound empty level, its LUMO is a state of its box. The dipole is the whole cell's, and is positive where its positive end is on top.", "in_order": [{"state": "the surface before the step", "is": "a minimum", "energy_eV": 0.0, "lengths_Å": {"H145–H146": 4.08, "Ge11–H145": 1.54, "Sn15–H146": 1.73}, "stiff_vibrations_per_cm": [1825, 2055], "bonded_neighbours_Å": {"Ge11": "H145 1.54, Ge23 2.43, Ge27 2.44, Ge12 2.50", "Sn15": "H146 1.73, Ge27 2.63, Ge31 2.63, Ge16 2.75", "H145": "Ge11 1.54", "H146": "Sn15 1.73"}, "loewdin_charges_e": {"Ge11": 0.11, "Sn15": 0.31, "H145": -0.01, "H146": -0.08, "mean of all atoms": 0.03}, "gap_eV": {"r²SCAN+rVV10": 0.74, "HSE06-D3(BJ)": 1.08}, "band_edges_from_the_vacuum_eV": {"r²SCAN+rVV10": {"highest_filled": -5.14, "lowest_empty": -4.4}, "HSE06-D3(BJ)": {"highest_filled": -5.23, "lowest_empty": -4.15}}, "dipole_e_Å": -0.1}, {"state": "the path's start", "is": "a minimum", "energy_eV": 0.0, "lengths_Å": {"H145–H146": 4.08, "Ge11–H145": 1.54, "Sn15–H146": 1.73}}, {"state": "the saddle", "is": "a saddle", "energy_eV": 1.23, "lengths_Å": {"H145–H146": 1.13, "Ge11–H145": 1.76, "Sn15–H146": 1.96}, "angles_deg": {"Ge11–H145–H146": 137, "Sn15–H146–H145": 129}, "imaginary_wavenumber_per_cm": 1142, "stiff_vibrations_per_cm": [1333], "bonded_neighbours_Å": {"Ge11": "H145 1.76, Ge27 2.43, Ge23 2.49, Ge12 2.50", "Sn15": "H146 1.96, Ge27 2.61, Ge31 2.71, Ge16 2.77", "H145": "Ge11 1.76", "H146": "Sn15 1.96"}, "loewdin_charges_e": {"Ge11": 0.02, "Sn15": 0.29, "H145": 0.03, "H146": -0.06, "mean of all atoms": 0.03}, "gap_eV": {"r²SCAN+rVV10": 0.76, "HSE06-D3(BJ)": 1.1}, "dipole_e_Å": -0.07}, {"state": "the path's end", "is": "a minimum", "energy_eV": 0.65, "lengths_Å": {"H145–H146": 0.75, "Ge11–H145": 3.67, "Sn15–H146": 3.07}, "stiff_vibrations_per_cm": [4349], "bonded_neighbours_Å": {"Ge11": "Ge27 2.51, Ge23 2.51, Ge12 2.53", "Sn15": "Ge27 2.62, Ge31 2.62, Ge16 2.72", "H145": "H146 0.75", "H146": "H145 0.75"}, "loewdin_charges_e": {"Ge11": -0.11, "Sn15": 0.42, "H145": 0.04, "H146": 0.05, "mean of all atoms": 0.03}, "gap_eV": {"r²SCAN+rVV10": 0.75, "HSE06-D3(BJ)": 1.1}, "dipole_e_Å": -0.01}, {"state": "the surface after the step", "is": "a minimum", "bonded_neighbours_Å": {"Ge11": "Ge23 2.43, Ge27 2.43, Ge12 2.53", "Sn15": "Ge31 2.72, Ge27 2.72, Ge16 2.75"}, "loewdin_charges_e": {"Ge11": 0.2, "Sn15": 0.09, "mean of all atoms": 0.03}, "gap_eV": {"r²SCAN+rVV10": 0.74, "HSE06-D3(BJ)": 1.08}, "band_edges_from_the_vacuum_eV": {"r²SCAN+rVV10": {"highest_filled": -5.12, "lowest_empty": -4.38}, "HSE06-D3(BJ)": {"highest_filled": -5.21, "lowest_empty": -4.13}}, "dipole_e_Å": -0.07}, {"state": "the leaving gas", "is": "a molecule of H₂", "lengths_Å": {"H145–H146": 0.74}, "stiff_vibrations_per_cm": [4431], "bonded_neighbours_Å": {"H145": "H146 0.74", "H146": "H145 0.74"}, "loewdin_charges_e": {"H145": 0.04, "H146": 0.04, "mean of all atoms": 0.04}, "homo_lumo_gap_eV": {"r²SCAN+rVV10": 10.91, "HSE06-D3(BJ)": 11.48}}]}, "structures": {"about": "Positions in Å of the reacting groups and the atoms that hold them, with the vacuum along +z. The slab is periodic in its plane, so two bonded atoms may be printed a cell apart. The minima and saddles are r²SCAN+rVV10's.", "the path's start": "Ge11 8.73 7.97 15.26; Ge12 11.20 8.02 14.89; Sn15 8.84 12.04 15.58; Ge16 11.58 12.01 15.83; Ge23 8.06 5.97 14.04; Ge27 8.06 10.01 14.10; Ge31 8.10 14.12 14.15; H145 8.39 7.93 16.76; H146 8.02 11.97 17.10", "the saddle": "Ge11 8.69 8.16 15.36; Ge12 11.14 8.06 14.88; Sn15 8.90 11.83 15.50; Ge16 11.64 11.98 15.83; Ge23 8.03 6.06 14.19; Ge27 8.12 9.97 13.84; Ge31 8.07 14.09 14.26; H145 8.43 9.31 16.67; H146 8.41 10.44 16.80", "the path's end": "Ge11 8.62 7.96 15.74; Ge12 11.01 8.00 14.91; Sn15 9.02 12.01 15.13; Ge16 11.65 12.00 15.83; Ge23 8.08 6.11 14.12; Ge27 8.07 9.79 14.12; Ge31 8.06 14.23 14.13; H145 7.90 10.95 17.73; H146 7.90 11.66 17.96"}, "run_times": ["relaxations with the learned potential PET-MAD and D3(BJ) (146 atoms): 38 s on 8 vCPUs (Intel Xeon).", "r²SCAN+rVV10 relaxation in our DFT code, with the learned potential PET-MAD choosing the steps, 9 runs (144 to 148 atoms): 106 to 450 s each on 16 vCPUs (AMD EPYC, Intel Xeon).", "r²SCAN+rVV10 single point in our DFT code, with a search for lower electronic states, 11 runs (144 to 146 atoms): 207 to 2,361 s each on 16 vCPUs (AMD EPYC, AMD EPYC 9755, Intel Xeon).", "search for the step's paths with the learned potential PET-MAD and D3(BJ) (146 atoms): 479 s on 16 vCPUs (AMD EPYC).", "r²SCAN+rVV10 search for saddles and their ends in our DFT code, with the learned potential PET-MAD choosing the steps (146 atoms): 4,691 s on 16 vCPUs (Intel Xeon).", "r²SCAN+rVV10 relaxation of a molecule in our DFT code, with the learned potential PET-MAD choosing the steps (2 atoms): 18 s on 8 vCPUs (AMD EPYC 9755).", "r²SCAN+rVV10 single point of a molecule in our DFT code, with a search for lower electronic states (2 atoms): 25 s on 8 vCPUs (AMD EPYC 9755).", "rev-vdW-DF2 single point of a molecule in our DFT code, with a search for lower electronic states (2 atoms): 15 s on 8 vCPUs (AMD EPYC 9755).", "RPBE single point of a molecule in our DFT code, with a search for lower electronic states (2 atoms): 69 s on 8 vCPUs (Intel Xeon).", "HSE06-D3(BJ) single point of a molecule in our DFT code, with a search for lower electronic states (2 atoms): 63 s on 8 vCPUs (Intel Xeon).", "rev-vdW-DF2 single point in our DFT code, with a search for lower electronic states (146 atoms): 214 s on 16 vCPUs (Intel Xeon).", "RPBE single point in our DFT code, with a search for lower electronic states (146 atoms): 379 s on 16 vCPUs (AMD EPYC 9755).", "a run of our DFT code that needed more memory, 2 runs (144 to 146 atoms): 1,054 to 1,133 s each on 16 vCPUs (AMD EPYC 9755, Intel Xeon).", "HSE06-D3(BJ) single point in our DFT code, with a search for lower electronic states (146 atoms): 1,774 s on 32 vCPUs (AMD EPYC 9755).", "rev-vdW-DF2 single points on 3 structures in our DFT code, with a search for lower electronic states (146 atoms): 1,676 s on 16 vCPUs (Intel Xeon).", "RPBE single points on 3 structures in our DFT code, with a search for lower electronic states (146 atoms): 1,175 s on 16 vCPUs (AMD EPYC 9755).", "HSE06-D3(BJ) single points on 3 structures in our DFT code, with a search for lower electronic states (146 atoms): 6,876 s on 32 vCPUs (Intel Xeon).", "r²SCAN+rVV10 force constants by finite differences in our DFT code, 4 runs (144 to 146 atoms): 1,348 to 2,767 s each on 16 vCPUs (AMD EPYC, Intel Xeon).", "r²SCAN+rVV10 force constants by finite differences in our DFT code (2 atoms): 133 s on 8 vCPUs (Intel Xeon)."]}